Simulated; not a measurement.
{"formula": "Ba2AlSi", "space_group": "P2_1/m", "property": "Bader charges", "method": {"name": "r²SCAN, with Bader's analysis of the density", "program": "our DFT code", "known_error": "In our tests on over 100 crystals, our DFT code's and VASP's mean charges of an element differed by 0.01 e in the median, and by about 0.3 e at most, in perchlorates, where our DFT code's match a calculation with all the electrons."}, "notes": ["A Bader charge is not an oxidation state: in a salt it's usually smaller, and in an alloy it also counts how the atoms share the space.", "Our own script averages the atoms' charges, and gives any maximum of the density on a bond between two like atoms of a non-metal or metalloid to those atoms.", "Electrons between the atoms, as in an electride, count as an atom's unless the density has a maximum there."], "caution": "The crystal's structure or ground state is in some doubt; see the notes after the results.", "structure": {"cell": {"a": 6.832, "b": 4.331, "c": 9.901, "beta": 107.88}, "sites": [["Ba", "2e", 0.2051, 0.25, 0.4272], ["Ba", "2e", 0.7171, 0.25, 0.9313], ["Al", "2e", 0.6688, 0.25, 0.2748], ["Si", "2e", 0.1622, 0.25, 0.7825]], "relaxed_in": "r²SCAN", "starting_structure": "a calculated one from the Alexandria database"}, "values": {"mean_charges_e": {"Ba": 1.11, "Al": -0.08, "Si": -2.14}, "mean_basin_volumes_Å3": {"Ba": 32.9, "Al": 31.0, "Si": 42.5}}, "ground_state": {"method": "r²SCAN", "program": "our DFT code", "energy_above_hull_meV_per_atom": 39, "magnetic_order": "ferromagnetic", "kind_of_order_is_decided_in_this_method": false}, "notes_on_the_results": {"notes": ["The remaining notes are on the crystal's structure and ground state.", "The magnetic order is undecided, since a rougher run with opposed spins, which are slight within the atomic spheres, ended near or below parallel spins and wasn't followed up. DFT often gives a metal weak moments that the real one lacks, so this one's may not be real."]}, "run_times": {"this_property": ["Our DFT code, r²SCAN single point with Bader charges (8 atoms, 324 k-points, spin-polarised): 43 s on 16 vCPUs (Intel Xeon)."]}}